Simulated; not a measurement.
{"formula": "LaPd2F11", "space_group": "I4/mcm", "property": "effective masses", "method": {"name": "r²SCAN without spin–orbit coupling or phonons, as the bare bands' conductivity masses, averaged over each edge's carriers at 300 K", "program": "The DFT code and BoltzTraP2 26.3.1"}, "notes": ["A carrier's mass is the harmonic mean over directions.", "The distance to the next band is the least at one k-point, among the states within 0.1 eV of the edge.", "Coordinates of k are in the reciprocal axes of the conventional cell.", "The remaining notes are on the crystal's structure and ground state.", "In our tests on compounds of Rh, Ir, Pd, Pt or Au with oxygen or a halogen, the gap in r²SCAN was typically 30 to 50% narrower than HSE06's, which may itself be too wide."], "caution": "Some of these results are doubtful; see the notes after them.", "structure": {"cell": {"a": 8.854, "c": 10.562}, "sites": [["La", "4a", 0, 0, 0.25], ["Pd", "8h", 0.1615, 0.6615, 0], ["F", "4d", 0, 0.5, 0], ["F", "8h", 0.3082, 0.8082, 0], ["F", "32m", 0.0589, 0.2257, 0.3708]], "relaxed_in": "r²SCAN", "starting_structure": "a calculated one from the Alexandria database"}, "values": {"electron_mass_mₑ": 2.1, "electron_masses_by_direction_mₑ": {"in the ab plane": 2.2, "along c": 1.8}, "electron_density_of_states_mass_mₑ": 2.2, "effective_density_of_conduction_states_at_300_K_per_cm3": 8.1e+19, "conduction_bottom_at": "zone-boundary point k = (0, 0, 1)", "distance_to_the_next_conduction_band_eV": 0.0, "hole_mass_mₑ": 4.4, "hole_masses_by_direction_mₑ": {"in the ab plane": 3.0, "along c": 34}, "hole_density_of_states_mass_mₑ": 5.2, "effective_density_of_valence_states_at_300_K_per_cm3": 2.9e+20, "valence_top_at": "Γ", "distance_to_the_next_valence_band_eV": 0.07}, "ground_state": {"method": "r²SCAN", "program": "dft", "energy_above_hull_meV_per_atom": 29, "magnetic_order": "none"}, "notes_on_the_results": {"notes": ["The gap of these bands, 1.74 eV, is well under HSE06's with spin–orbit coupling, 3.49, so their edges may be other states than the real ones, or have other shapes."], "on_the_method": {"known_error": "We have no test on bands as narrow as its holes', whose masses depend strongly on the functional, and whose real carriers often hop as small polarons."}}, "run_times": {"this_property": ["r²SCAN single point with band energies, 5 runs (28 atoms, 3×3×3 k-mesh): from 9 s (bands at 18 k-points) to 45 s (bands at 320 k-points) on 16 vCPUs (AMD EPYC), summing to 2.3 min.", "BoltzTraP2, band interpolation and Boltzmann transport (28 atoms, 12 bands, 258 irreducible k-points): 5 s on 4 vCPUs (AMD EPYC).", "Together these used 37 vCPU-minutes."]}}